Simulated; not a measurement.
{"formula": "FeCoGaGe", "space_group": "F-43m", "property": "magnetocrystalline anisotropy and orbital moments", "method": {"name": "r²SCAN with spin–orbit coupling, in the projected form, by second variation, summed by tetrahedra", "program": "dft", "known_error": "On 20 ferromagnetic metals in our tests, given their measured structures and orders, it had the measured easy direction for 16 and the anisotropy constant within a factor of two for 10, but another order can reverse its sign. r²SCAN has no unique form for spins that can tilt. On 60 random magnets with small cells, in the DFT code but with smearing, older PAW data and coarser k-meshes, the spin–orbit part in its multicollinear form, which we trust less, differed from the projected form's by a median of 21%, and had the other sign for 6. In the projected form, second variation came within 10% of self-consistent runs for 56 of the 58 of those that had both."}, "notes": ["The anisotropy is for 0 K, and includes the dipolar energy. We haven't tested the orbital moments against measurements.", "The remaining notes are on the crystal's structure and ground state.", "r²SCAN puts the magnetic metals Cr, Fe and Co too low in energy beside many of their compounds, so one that has been made can seem unstable, most of all where that element is among its competing phases.", "r²SCAN can give a metal moments that are too large, or that the real one lacks, and can choose the wrong order."], "caution": "The crystal's structure or ground state is in some doubt; see the notes after the results.", "structure": {"cell": {"a": 5.757}, "sites": [["Fe", "4a", 0, 0, 0], ["Co", "4b", 0.5, 0.5, 0.5], ["Ga", "4c", 0.25, 0.25, 0.25], ["Ge", "4d", 0.75, 0.75, 0.75]], "relaxed_in": "r²SCAN", "starting_structure": "a calculated one from the Alexandria database"}, "values": {"anisotropy_constant_MJ_per_m3": 1.37, "anisotropy_energy_meV_per_magnetic_atom": 0.41, "easy_axis": "c", "direction_is_clear_of_the_k_point_error": true, "orbital_moments_μB": {"spins along c": {"Fe": 0.03, "Co": 0.024}, "spins along a": {"Fe": 0.035, "Co": 0.034}}}, "ground_state": {"method": "r²SCAN", "program": "dft", "energy_above_hull_meV_per_atom": 213, "magnetic_order": "antiferromagnetic"}, "notes_on_the_results": {"notes": ["In the calculated order, spins are opposed in 2/3 of the Fe–Fe pairs at 4.07 Å and in none at 5.76 Å. The real crystal's pattern can be another.", "Spin–orbit coupling is added to the collinear state by second variation. In r²SCAN the spin moments within atomic spheres are Fe ±1.74, Co ±0.48 μB. The magnetic atoms are taken to be those of Fe.", "The easy axis is c. Spins at right angles to it, along a, cost 0.41 meV per magnetic atom more, so K = 1.37 MJ/m³, to within about 0.01 from the k-points and how they are summed. The order has less symmetry than the crystal, and this is for the domain whose spins are reversed by the shortest step along [011] and kept by that along [110].", "In meV per magnetic atom, the energy along a less that along c is made of +0.399 from spin–orbit coupling in second variation with smearing, −0.001 from removing the smearing and +0.008 from the dipolar fields between the atoms (without a sample's shape). Half the change in each element's spin–orbit energy is Fe +0.142, Co +0.225, Ga +0.010, Ge +0.021. That splits what two elements cause together equally between them, and would add up to the first part if second order were exact.", "Orbital moments are means over a site's atoms, projected on orthogonalised (Löwdin) atomic orbitals, in second variation, and positive where parallel to the atom's spin.", "The dipolar part is summed over the spin density of the run without spin–orbit coupling. It leaves out each atom's field on itself, taking an atom to be all the points that lie nearest to it. With touching spheres as the atoms, it would be +0.007 meV per magnetic atom, in place of +0.008.", "In its projected form, r²SCAN sees the spin density only along the direction that is being tested, so a tilt of the spins away from that direction has no exchange field.", "The finest k-mesh has 4,536 points. The directions' energies are summed on it by tetrahedra, which have no smearing but converge more slowly with the k-mesh. The density, the spin and orbital moments and the elements' shares have a Gaussian smearing of 0.1 eV. The PAW data and the cutoff, of 561 eV, are the defaults of the DFT code.", "The remaining notes are on the crystal's structure and ground state.", "In its magnetic order, a distortion strains the crystal by up to 1.7%, which is averaged out in the structure that is given."]}, "run_times": {"this_property": ["r²SCAN single point (8 atoms, 567 k-points, spin-polarised): 17 s on 4 vCPUs (Intel Xeon).", "NumPy and SciPy, dipolar sum over the spin density: 2 s on 4 vCPUs (Intel Xeon).", "r²SCAN single point with force-theorem magnetic anisotropy, continued from the converged state (8 atoms, 567 k-points, 4,536-point k-mesh for the non-self-consistent bands, spin-polarised): 2.9 min on 4 vCPUs (Intel Xeon).", "Together these used 13 vCPU-minutes."]}}